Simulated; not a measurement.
{"film": "amorphous In–Ti oxide (In:Ti = 5:1)", "defect": "one added H", "series": "Added H atoms in amorphous In–Ti oxide (In:Ti = 5:1), from site to site", "method": "Plane-wave PAW DFT in our DFT code, at the one k-point (¼, ¼, ¼) and at the film's own fixed lattice. r²SCAN found the structures, with the middle of a smooth cutoff at 330 eV in the searches and then at 540 eV. HSE06, DD-PBE0 and HISS are single points at those structures, at 510 eV. DD-PBE0 has 1/ε∞ = 0.24 of exact exchange, by the film's calculated ε∞, and HISS is a double range-separated hybrid. An even number of electrons was relaxed without spin, and then tested for a lower magnetic state in r²SCAN, but in the hybrids' single points only at saddles with a narrow gap, and where Ti has about a fifth or more of r²SCAN's highest filled level. \"HSE06, relaxed\" is no single point, but has each structure converged again in HSE06. At each charge DFT relaxed starting structures about the site, and for a full shell that stayed there a learned potential proposed more. The lowest form at the site was taken, which needn't be the lowest in the cell. Where hops were searched, it then settled, step by step, into any lower minimum that it reaches with its electrons kept, either over less than 0.2 eV or, if that minimum is no hop away, by a way no higher than its lowest hop. Values are for the settled form unless they say otherwise. No search was made for single electrons on one or two Ti ions, which r²SCAN may not hold. H was searched throughout one sphere, of radius 3.5 Å about an O, so its forms lie at different places. At +1 it's a hydroxyl. At −1 it was searched as H⁻ on metal, and separately as a hydroxyl beside two electrons that metals trap within 4.2 Å of the H, and a level takes the lower of those in each method unless it says otherwise. That second search mostly began by drawing two metals together as the O between them made way, or by making room for a lone pair on any Sn, Sb or Ge. It had no learned potential, hops or settling, so how fast its form arises is unknown, and charge 0 wasn't started from it. A hop moves an O or H by over 1.5 Å to another site, or changes what an H is bonded to. It keeps any trapped electrons at every minimum and saddle on its way, and in r²SCAN has a barrier back of at least 0.15 eV. Its barrier is r²SCAN's highest saddle over the start, with no zero-point energy or correction for images. Where it has several, those within 0.1 eV of that one were tested too, and some lower ones, as where its prefactor is large. Its rate adds the waiting time over any of them that lengthens the wait by a quarter or more in some method. An untested one may still be the slowest. A rate is along that one way, and counts no time in any minimum but the start. A hop's end may fall further. A single hop may be undone, so these aren't the activation energies of diffusion. Climbing-image nudged elastic bands (NEBs) ran towards the likeliest neighbouring minima. A saddle was sought at each hump, and any that converged was relaxed down both sides, until saddles, or NEBs with no hump, joined the two ends, or a few rounds had run. The lowest hops found are given, with each sort of end in turn. Rates are from harmonic transition-state theory with quantum modes and no thermal expansion, times Skodje and Truhlar's tunnelling factor for a parabolic barrier. A prefactor is one saddle's rate divided by exp(−barrier/kT), so it includes the zero-point energy, which the barrier leaves out. Every method's rate has r²SCAN's prefactor, in which any other mode within 15 cm⁻¹ of zero counts as 15. The modes are the whole cell's, at the lower cutoff. Structures and charges are r²SCAN's. A metal counts as bonded to O and to H within 2.65 and 2.45 Å for In and 2.55 and 2.3 Å for Ti. A bond to O is broken or made if it passes that by 0.15 Å on both sides. Coordinates are in Å from the O, the vacant site, the H or the middle of two H.", "film's_making": "The film is modelled by 6 cubic and periodic cells of 155 atoms, with no surface and no hydrogen of their own. They're fully oxidised (In at +3, Ti at +4), so no cation dopes them, and they have no carriers. A learned potential cooled each from a melt, at 30 K/ps from 1,900 to 700 K, at no pressure. Its cations began mixed at random, and cells so small can't show whether they would separate. 1 more of this film's cells was dropped for beginning to crystallise. r²SCAN relaxed the cells to zero pressure, though a cube keeps a shear stress, mostly of 1 to 2 GPa, and aged them: it put a vacancy (neutral, and +2) or a proton at each O, or a hydride beside each metal atom, relaxed, undid that and relaxed again, and kept forms that were over 0.04 eV lower with no O–O or metal–metal bond. A wider search can still find lower ones. A sputtered or ALD film isn't made so, and its structure may differ.", "known_errors": "A random sample of defects was repeated, across some tens of amorphous oxides of In or Sn with various other cations. At the same structures, 55 r²SCAN barriers differed in VASP by 0.04 eV (root mean square; 5% of their mean). Against the RPA at the same structures, 227 barriers differed by 14% of their mean in r²SCAN, 8% in HSE06, 7% in DD-PBE0 and 18% in HISS (root mean squares). On average r²SCAN's were 7% lower, and HISS's 7% higher. The following tests are of the same methods in amorphous In–Ga–Zn oxides, and not in this film. At 34 sites r²SCAN's search was repeated with twice the effort and another seed. Of their 50 lowest barriers, 37 stayed within 0.05 eV. The rest moved by a median of 24%, and three several-fold, mostly as the defect began in another form. At the full cutoff and with opposite finite differences, 12 hops' r²SCAN prefactors moved by 0.08 of a decade (root mean square; 20%), but the harmonic approximation itself wasn't tested. Converged again in cells eight times as large, in r²SCAN at the lower cutoff, 61 barriers moved by 0.10 eV (root mean square; 12% of their mean), and most where the defect rearranges the film widely. Nine more had saddles whose filled level lay over r²SCAN's conduction edge or within 0.3 eV of it, and at least four of those ionised. Even with their electrons kept at the defect, the nine fell by 25% on average (17% in HSE06 at those structures), and two by over 75%. ", "lab_check": "Nothing that this method gives for defects in this film has been checked against measurements. Against six measured amorphous oxides with Sn or Mg, HSE06's gaps were on average 31% too narrow, and HISS's and DD-PBE0's 12 and 15% off (root mean squares). What follows is of the same method in oxides of In, Ga and Zn alone. We found no measurement of single hops in a film, or of H⁻'s, so only H⁺'s long-range diffusion was tested. For H⁺ in crystalline In₂O₃, HSE06's diffusivity at 450 °C was 6 times the measured one, within our bar of 30 times, but its activation energy was 44% (0.21 eV) too high, which misses our bar of 25%. In amorphous InGaZnO₄, HSE06's diffusivity (a geometric mean of eight cells) was off from four measured ones by a factor of 12 (from the logarithms' root mean square), within the bar of 30, being about 12 times too low at 100 °C and 19 times too high at 400. Its activation energy was 54% (0.44 eV) over the slope through those four, which misses the bar of 25%, and the other methods' were 46 to 68% over. The search was widened after the first comparison, in which HSE06 had a factor of 14 and 61%. The four are from one study, by way of a later paper's figure, of films rich in H whose ratio we took to be 1:1:1, and don't lie on one line: deuterium's slope up to 200 °C is 0.89 eV, and H's from 300 °C is 1.29. In crystalline ZnO, where we set no bar as measured slopes disagree, HSE06's diffusivity at 300 °C was about 85 times two measured ones, which traps may lower. Models of films' anneals and transistors' drift that were built on like calculations have missed their tests against measurements.", "cell": {"atoms": "In50 Ti10 O95", "side_Å": 12.73, "film's_density_g/cm³": 6.37}, "site": "cell 2, site 141, an O that was chosen at random, apart from its cell's others", "charges": [{"charge": "+1", "start": {"hydrogen_is": "a hydroxyl", "hydrogen": [{"nearest_O_Å": 1.006, "next_O_Å": 1.53, "between_those_O_Å": 2.53, "nearest_O's_metals": "In at 2.14 Å (6 O), In at 2.20 Å (6 O), In at 2.29 Å (6 O)", "Bader_charge_e": 0.64}]}, "search": "13 relaxations at neighbouring places, 27 NEBs and 27 saddles", "hops": [{"hop": "the proton moves to another O", "saddles_on_the_way": 2, "H_moves_Å": [3.48], "film's_change": {"furthest_move": "O by 0.69 Å", "move_over_0.5_Å": "1 O", "bonds_broken": "4 In–O and 1 Ti–O", "bonds_made": "4 In–O and 1 Ti–O"}, "saddle": {"its_unstable_mode_moves_most": "H", "hydrogen": [{"nearest_O_Å": 1.116, "next_O_Å": 1.41, "between_those_O_Å": 2.42, "nearest_O's_metals": "In at 2.06 Å (5 O), In at 2.11 Å (6 O), In at 2.21 Å (6 O)", "Bader_charge_e": 0.61}], "atoms_within_3.5_Å_of_the_moving_H_xyz": "H 0.00 0.00 0.00; O 0.27 1.05 0.28; O -0.45 -0.87 -1.02; In 0.15 0.95 -1.93; O -1.28 -0.29 2.04; In -1.60 1.69 1.00; O -2.04 1.35 -1.17; In 1.04 -2.28 -1.08; O 2.11 0.11 -1.76; O 0.47 -2.51 1.15; In 1.83 1.92 1.31; Ti -0.69 -1.94 2.65; O 2.78 -1.99 0.21", "imaginary_wavenumber_cm⁻¹": 665}, "end": {"hydrogen_is": "a hydroxyl", "hydrogen": [{"nearest_O_Å": 0.976, "next_O_Å": 2.05, "between_those_O_Å": 2.68, "nearest_O's_metals": "In at 2.13 Å (5 O), In at 2.20 Å (6 O), In at 2.21 Å (6 O)", "Bader_charge_e": 0.61}]}, "end_over_the_start_eV": {"r²SCAN": 0.61, "HSE06": 0.77, "DD-PBE0": 0.76, "HISS": 0.94, "HSE06, relaxed": 0.81}, "barrier_eV": {"r²SCAN": 1.39, "HSE06": 1.55, "DD-PBE0": 1.54, "HISS": 1.75, "HSE06, relaxed": 1.57}, "barrier's_range_across_methods": {"eV": 0.36, "percent_of_their_mean": 23}, "zero-point_change_eV": -0.14, "rates": {"100 °C": {"prefactor_THz": 1100.0, "log10_of_the_rate_per_second": {"r²SCAN": -3.7, "HSE06": -5.9, "DD-PBE0": -5.8, "HISS": -8.6, "HSE06, relaxed": -6.2}, "range_in_decades": 4.9, "H's_rate_over_D's": 2.7}, "250 °C": {"prefactor_THz": 410.0, "log10_of_the_rate_per_second": {"r²SCAN": 1.3, "HSE06": -0.3, "DD-PBE0": -0.2, "HISS": -2.2, "HSE06, relaxed": -0.5}, "range_in_decades": 3.5, "H's_rate_over_D's": 2.1}, "400 °C": {"prefactor_THz": 250.0, "log10_of_the_rate_per_second": {"r²SCAN": 4.0, "HSE06": 2.8, "DD-PBE0": 2.9, "HISS": 1.3, "HSE06, relaxed": 2.6}, "range_in_decades": 2.7, "H's_rate_over_D's": 1.8}}}, {"hop": "the proton moves to another O", "saddles_on_the_way": 2, "H_moves_Å": [3.46], "film's_change": {"furthest_move": "O by 0.71 Å", "move_over_0.5_Å": "1 O and 1 Ti", "bonds_broken": "3 In–O and 1 Ti–O", "bonds_made": "3 In–O and 1 Ti–O"}, "saddle": {"its_unstable_mode_moves_most": "H", "hydrogen": [{"nearest_O_Å": 1.146, "next_O_Å": 1.39, "between_those_O_Å": 2.54, "nearest_O's_metals": "Ti at 2.00 Å (6 O), In at 2.27 Å (7 O), In at 2.39 Å (6 O)", "Bader_charge_e": 0.61}], "atoms_within_3.5_Å_of_the_moving_H_xyz": "H 0.00 0.00 0.00; O -0.29 0.22 1.09; O 0.25 -0.26 -1.34; O 1.41 -1.83 0.62; O 1.19 2.25 -0.30; Ti 0.26 -1.40 2.13; In -0.67 2.49 0.46; In 0.96 1.59 -2.23; In 1.92 -1.49 -1.60; O -1.48 -2.14 1.34; O -1.19 2.08 -1.70; Ti -1.85 -2.33 -0.61; O -2.99 -0.55 0.07; In -2.51 0.56 -1.68; In -2.30 0.01 2.10; O -2.08 -1.43 -2.26", "imaginary_wavenumber_cm⁻¹": 715}, "end": {"hydrogen_is": "a hydroxyl", "hydrogen": [{"nearest_O_Å": 0.984, "next_O_Å": 1.79, "between_those_O_Å": 2.64, "nearest_O's_metals": "Ti at 2.04 Å (6 O), In at 2.20 Å (7 O)", "Bader_charge_e": 0.62}]}, "end_over_the_start_eV": {"r²SCAN": 0.66, "HSE06": 0.78, "DD-PBE0": 0.77, "HISS": 0.93, "HSE06, relaxed": 0.81}, "barrier_eV": {"r²SCAN": 1.42, "HSE06": 1.64, "DD-PBE0": 1.63, "HISS": 1.85, "HSE06, relaxed": 1.67}, "barrier's_range_across_methods": {"eV": 0.43, "percent_of_their_mean": 26}, "zero-point_change_eV": -0.18, "rates": {"100 °C": {"prefactor_THz": 3800.0, "log10_of_the_rate_per_second": {"r²SCAN": -3.6, "HSE06": -6.6, "DD-PBE0": -6.4, "HISS": -9.4, "HSE06, relaxed": -7.0}, "range_in_decades": 5.8, "H's_rate_over_D's": 3.3}, "250 °C": {"prefactor_THz": 1100.0, "log10_of_the_rate_per_second": {"r²SCAN": 1.3, "HSE06": -0.8, "DD-PBE0": -0.6, "HISS": -2.8, "HSE06, relaxed": -1.0}, "range_in_decades": 4.1, "H's_rate_over_D's": 2.3}, "400 °C": {"prefactor_THz": 590.0, "log10_of_the_rate_per_second": {"r²SCAN": 4.1, "HSE06": 2.5, "DD-PBE0": 2.6, "HISS": 0.9, "HSE06, relaxed": 2.3}, "range_in_decades": 3.2, "H's_rate_over_D's": 1.9}}}, {"hop": "the proton moves to another O", "saddles_on_the_way": 1, "at_the_highest": "H turns on its O", "H_moves_Å": [2.98], "film's_change": {"furthest_move": "O by 0.54 Å", "move_over_0.5_Å": "1 O"}, "saddle": {"its_unstable_mode_moves_most": "H", "hydrogen": [{"nearest_O_Å": 0.966, "next_O_Å": 2.03, "between_those_O_Å": 2.66, "nearest_O's_metals": "Ti at 2.02 Å (5 O), In at 2.22 Å (6 O)", "Bader_charge_e": 0.56}], "atoms_within_3.5_Å_of_the_moving_H_xyz": "H 0.00 0.00 0.00; O 0.87 -0.42 0.08; O -0.21 1.82 -0.86; In 0.43 2.10 1.18; In 0.73 -1.60 -1.79; O 0.12 0.50 2.51; Ti 1.29 -1.29 1.86; O -1.31 -2.20 -1.13; O -0.10 -2.34 1.95; O -2.99 0.36 0.65; Ti 0.40 1.73 -2.63; In -2.30 2.14 -0.69; O 1.11 -3.08 -0.26; O 0.18 0.01 -3.31; In -2.01 0.80 2.58; O -1.65 2.61 1.47; In -3.08 -1.57 -0.09", "imaginary_wavenumber_cm⁻¹": 266}, "end": {"hydrogen_is": "a hydroxyl", "hydrogen": [{"nearest_O_Å": 0.972, "next_O_Å": 2.42, "between_those_O_Å": 3.06, "nearest_O's_metals": "Ti at 2.07 Å (5 O), In at 2.32 Å (6 O), In at 2.45 Å (6 O)", "Bader_charge_e": 0.55}]}, "end_over_the_start_eV": {"r²SCAN": 1.28, "HSE06": 1.34, "DD-PBE0": 1.34, "HISS": 1.42, "HSE06, relaxed": 1.35}, "barrier_eV": {"r²SCAN": 1.44, "HSE06": 1.57, "DD-PBE0": 1.56, "HISS": 1.71, "HSE06, relaxed": 1.59}, "barrier's_range_across_methods": {"eV": 0.27, "percent_of_their_mean": 17}, "zero-point_change_eV": -0.05, "rates": {"100 °C": {"prefactor_THz": 53.0, "log10_of_the_rate_per_second": {"r²SCAN": -5.7, "HSE06": -7.5, "DD-PBE0": -7.4, "HISS": -9.3, "HSE06, relaxed": -7.7}, "range_in_decades": 3.7, "H's_rate_over_D's": 1.1}, "250 °C": {"prefactor_THz": 53.0, "log10_of_the_rate_per_second": {"r²SCAN": -0.1, "HSE06": -1.4, "DD-PBE0": -1.3, "HISS": -2.7, "HSE06, relaxed": -1.6}, "range_in_decades": 2.6, "H's_rate_over_D's": 1.1}, "400 °C": {"prefactor_THz": 56.0, "log10_of_the_rate_per_second": {"r²SCAN": 3.0, "HSE06": 2.0, "DD-PBE0": 2.1, "HISS": 1.0, "HSE06, relaxed": 1.9}, "range_in_decades": 2.0, "H's_rate_over_D's": 1.1}}}]}, {"charge": "−1", "start": {"hydrogen_is": "H on metal", "hydrogen": [{"nearest_O_Å": 2.507, "its_metals": "In at 1.95 Å (5 O), In at 2.09 Å (5 O), In at 2.25 Å (5 O)", "Bader_charge_e": -0.51}]}, "search": "64 relaxations at neighbouring places, 17 NEBs and 21 saddles", "ionising": "It can give electrons to the conduction band, as it becomes a hydroxyl. In r²SCAN the lowest such way found has its top 1.64 eV over the start. That is only an upper bound, and has no rate, since the band lies well over its true edge at this k-point.", "hops": [{"hop": "from H on metal to a hydroxyl", "saddles_on_the_way": 2, "at_the_highest": "a rearrangement on the way", "H_moves_Å": [1.52], "film's_change": {"furthest_move": "O by 2.16 Å", "move_over_0.5_Å": "7 O and 2 In", "bonds_broken": "7 In–O", "bonds_made": "4 In–O and 2 Ti–O"}, "saddle": {"its_unstable_mode_moves_most": "O", "hydrogen": [{"nearest_O_Å": 2.561, "its_metals": "In at 1.88 Å (4 O), In at 2.13 Å (5 O)", "Bader_charge_e": -0.47}], "moving_O's_metals": "In at 2.11 Å (5 O), Ti at 2.31 Å (6 O), In at 2.37 Å (5 O)", "atoms_within_3.5_Å_of_the_moving_O_xyz": "O 0.00 0.00 0.00; In 1.89 -0.94 -0.07; Ti -1.41 -1.69 0.69; In -2.05 1.18 0.15; O -2.43 -0.66 -0.60; In 1.09 2.52 -0.58; O 1.76 -0.88 2.20; O 0.01 -2.85 0.98; O -0.95 2.88 0.07; O 1.81 -1.05 -2.26; O -1.10 -1.26 2.63; H 2.74 1.66 -0.32; In 0.75 0.43 -3.26; O -0.29 1.38 3.10"}, "end": {"hydrogen_is": "a hydroxyl", "hydrogen": [{"nearest_O_Å": 0.969, "next_O_Å": 2.17, "between_those_O_Å": 2.71, "nearest_O's_metals": "In at 2.10 Å (5 O), In at 2.20 Å (5 O)", "Bader_charge_e": 0.57}], "trapped_electrons": {"of_the_highest_filled_level": "In with 3 O has 23% (and gains 0.69 e), In with 5 O has 11% (and gains 0.34 e)", "closest_of_those_metals": "In–In at 2.86 Å, against 3.19 in the perfect film"}}, "end_over_the_start_eV": {"r²SCAN": 0.41, "HSE06": 0.39, "DD-PBE0": 0.38, "HISS": 0.61, "HSE06, relaxed": 0.38}, "barrier_eV": {"r²SCAN": 1.54, "HSE06": 1.73, "DD-PBE0": 1.71, "HISS": 1.91, "HSE06, relaxed": 1.68}, "barrier's_range_across_methods": {"eV": 0.37, "percent_of_their_mean": 22}, "notes": ["At the end, in r²SCAN, the highest filled level lies over the conduction edge or within 0.3 eV of it, so in a larger cell the band may take its electrons.", "It has no rates, as the start or the saddle has another imaginary mode, or the saddle none."]}]}], "note_on_the_runs": "A run of rough relaxations has up to four, with the time of all and the steps of the longest.", "run_times": ["rough r²SCAN relaxations of a search, in our DFT code, 22 runs (156 atoms): 151 to 2,300 s each on 4 vCPUs (AMD EPYC, Intel Xeon).", "rough r²SCAN bands, with their saddles and descents, in our DFT code, 44 runs (156 atoms): 161 to 7,642 s each on 4 vCPUs (AMD EPYC, Intel Xeon).", "r²SCAN saddle search and single point, in our DFT code, 5 runs (156 atoms): 219 to 358 s each on 8 vCPUs (AMD EPYC, Intel Xeon).", "single points in HSE06, DD-PBE0, HISS, with the search for lower states, in our DFT code, 8 runs (156 atoms): 44 to 62 s each on one H100.", "HSE06 saddle search and single point, in our DFT code, 4 runs (156 atoms): 30 to 44 s each on one H100.", "r²SCAN relaxation and single point, in our DFT code, 4 runs (156 atoms): 181 to 594 s each on 8 vCPUs (AMD EPYC, Intel Xeon).", "HSE06 relaxation and single point, in our DFT code, 4 runs (156 atoms): 22 to 30 s each on one H100.", "the whole cell's rough r²SCAN force constants, by finite differences, in our DFT code, 6 runs (156 atoms): 167 to 246 s each on one H100."]}